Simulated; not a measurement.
{"property": "core-level binding energies and their shifts (XPS)", "surface": "bare amorphous Al₂O₃", "species": "InMe3 (trimethylindium), after a reaction on the surface. It is split into C2H6In (bonded to the surface's O) and CH3 (bonded to the surface's Al). Within the adsorbate 1 In–C bond opened. Within the slab 1 Al–O bond opened and 2 Al–O bonds formed.", "structure_from": "r²SCAN+rVV10 in our DFT code relaxed it, after a search with a learned potential. That search was for the whole adsorbate and met this product on the way, so other products may lie lower, and the barrier to it wasn't calculated. In that functional it lies at -2.36 eV from the clean slab and the free adsorbate.", "series": ["Core levels of the products of the adsorption of the compounds MMe3 on bare amorphous Al₂O₃, changing the central atom M", "Core levels of the products of the adsorption of InMe3 on bare Al₂O₃, changing its form and face", "Core levels of the products of the adsorption of InMe3 on amorphous Al₂O₃, changing how the surface is ended"], "slab": "The slab was cut from a glass that the learned potential PET-MAD-S 1.6 quenched from the melt, and that r²SCAN+rVV10 relaxed to zero stress. Its lower part is held, and carries three split water molecules. That potential placed the water, and annealed the slab, and r²SCAN+rVV10 then chose among several forms. Here its cell has 36 Al, 57 O, 15 H, In and 3 C in all, on 1.11 nm², which makes 0.90 of the added species per nm². This is one patch of 1.1 nm² of one glass, whose sites differ from each other and from other patches'.", "definition": "A binding energy is the energy that takes one electron out of that atom's core shell, with the other electrons relaxed and the nuclei held, as in the main line of an X-ray photoelectron spectrum (XPS). It counts from the clean face's vacuum level, with the substrate's own lines held where they are on the clean face, as spectra are aligned in practice. A measured spectrum counts from the sample's Fermi level, and so lies several eV lower, so it's the distances between the lines here, the substrate's included, that compare with one. A shift is this line less the other, so that a positive one is a higher binding energy. Its initial-state part is the change in the depth of the shell's Kohn–Sham level without a hole, and its final-state part is the rest, which is negative where the hole is better screened. Satellites, multiplets and vibrations are left out.", "method": "Plane-wave PAW DFT in VASP 6.6.1, in r²SCAN, HSE06 and PBEsol, all on that one structure, with a cutoff of 450 eV, real-space projectors, Gaussian smearing of 0.05 eV, the Γ point, and the Coulomb kernel cut off across the vacuum. The PAW files are Al_GW, O, H, In_d and C. Each energy is the difference of two self-consistent total energies, with and without the hole (ΔSCF). The hole is spherical and has no spin, and the rest of the core is frozen. The runs have no spin. The electron leaves the slab. Our own classical correction turns the thin slab, with a hole in every cell, into a thick solid with one hole. It treats the hole as a charge in a layered dielectric (after Komsa and Pasquarello, Phys. Rev. Lett. 110, 095505, 2013), whose permittivity is the slab's own answer to a field in r²SCAN. With a hole the bands' fillings are held, with few or no empty bands, so VASP's warnings of too few bands and of their order are expected. The energy is minimised until a step gains under 3 meV, or for at most 16 steps (twice, if those still gain over 30), in PBEsol from the ground state's orbitals, and then in each other functional from the last one's. That aims at the state which grows out of the ground state, though where the hole pulls an empty level down, electrons can drift into it. Charges are Bader's, from critic2, and count the hole's own. They're only a rough guide to a shift, since a hole makes its atom's basin swell, and the border between two atoms of one element moves easily. So a species' gain of Bader electrons overstates what the hole draws from the slab, most of all where its atom is bonded to the surface. A bond here is a distance within about 0.4 Å of the sum of two covalent radii.", "scale": "The calculation gives only differences, so each functional is made to match one measured line of each element, which no shift depends on: In 3d5/2 at 443.9 eV from the Fermi level in indium (as given by the X-Ray Data Booklet), with HSE06 made to match r²SCAN on InMe3 gas instead; C 1s at 290.84 eV in CH4 gas (as given by Wang and Chong, 2025); O 1s at 539.9 eV in H2O gas (as given by Ozaki et al., 2016); Al 2p3/2 at 72.7 eV from the Fermi level in aluminium (as given by Preobrajenski et al., 2021), with HSE06 made to match r²SCAN on AlCl3 gas instead. ", "known_errors": "Our lab check was on OH, water and small molecules on oxides, half of them on TiO₂. r²SCAN missed 14 measured shifts between two lines of one element in one sample by 0.30 eV on average, or 11% of their mean size (HSE06 by 0.31 eV and PBEsol by 0.29 eV), and by 1.1 at most, and had the right sign in 14 of the 14 of 0.2 eV or more. It missed 4 distances between lines of unlike elements by 0.34 eV on average, or 0.16% (HSE06 by 0.26 eV and PBEsol by 0.53 eV), and by 0.5 at most. That met our own marks. It had no case like this one, with such a species on this sort of substrate, so these values' errors may be larger. The scale of In and Al is set in a metallic crystal, and carries over to other materials less well. On such scales r²SCAN's binding energies of gases were off from measurements by -0.1 to +0.1 eV for Sn, -1.2 to -0.3 eV for Ti, -1.1 to -0.3 eV for Cr, +0.3 to +0.4 eV for Fe and +0.2 to +0.9 eV for Co (at most 0.3%), and no other element was tested. A distance between such a line and another element's has that error too, and shifts between like compounds should be surer. On the molecules by which we chose the PAW files, r²SCAN's shifts differed on average from those of all-electron PySCF, whose whole core relaxes, by 0.04 eV for In (2%; 3 molecules; 0.08 eV in the final-state part alone), 0.05 eV for C (1%; 10 molecules; 0.03 eV in the final-state part alone), 0.03 eV for O (2%; 8 molecules; 0.05 eV in the final-state part alone) and 0.15 eV for Al (6%; 6 molecules; 0.09 eV in the final-state part alone). In tests on a few insulators and semiconductors, a line moved by 0.03 eV on average and 0.16 at most with the holes twice as far apart, at the same coverage (21 holes, in PBEsol); by 0.03 eV on average and 0.10 at most with a thicker slab (9 holes, in PBEsol); by 0.01 eV on average and 0.08 at most with a finer k-mesh (15 holes, in PBEsol); by 0.03 eV on average and 0.13 at most with a cutoff of 600 eV and exact projectors (9 holes, in r²SCAN). Between our thin slabs of one compound, the distance of the substrate's own lines from each other varies by up to about 0.4 eV (0.7 in SrTiO₃). No shift of a surface species from a free molecule was checked against measurements, and such a one also has the error of the face's vacuum level. The lines are for this coverage, and include the field of the species in the other cells. In three PBEsol tests outside metals, a quarter of the coverage moved a line by 0.14 to 0.37 eV, or 14 to 27% of the species' change to the vacuum level. A line also depends on its structure: bonds 0.02 Å shorter moved one molecule's Hf 4f by 0.22 eV.", "not_calculated": "The lines of 1 further sort of atom in or beside the species.", "substrate": {"about": "Its own lines are of a hole on one atom near the clean slab's middle, which is only 4 Å under its outermost atoms, moved by their initial-state shifts to the mean of that element's atoms there.", "binding_energy_eV": {"Al 2p3/2": {"r²SCAN": 80.01, "HSE06": 79.96, "PBEsol": 79.77}, "O 1s": {"r²SCAN": 536.87, "HSE06": 536.83, "PBEsol": 536.89}}, "standard_deviation_of_those_atoms'_levels_in_r²SCAN_eV": {"Al": 0.31, "O": 0.49}, "electronic_permittivity_in_the_slab's_middle_in_r²SCAN": 2.8, "change_of_the_vacuum_level_from_the_clean_face's_in_r²SCAN_eV": -0.58}, "lines": [{"line": "In 3d5/2", "atom": "In1", "which_is": "In in C2H6In, bonded to 2 C, and to 2 O of the surface", "atoms_like_it_with_itself": 1, "bond_lengths_ang": {"C": [2.14, 2.14], "surface O": [2.22, 2.26]}, "height_over_the_clean_face's_outermost_heavy_atom_ang": 1.7, "binding_energy_eV": {"r²SCAN": 450.45, "HSE06": 450.46, "PBEsol": 450.37}, "shifts": [{"from": "free InMe3's In bonded to 3 C", "eV": {"r²SCAN": -0.04, "HSE06": -0.03, "PBEsol": -0.14}, "initial-state_part_in_r²SCAN_eV": 0.78, "final-state_part_in_r²SCAN_eV": -0.82}], "in_r²SCAN": {"bader_charge_without_and_with_the_hole_e": [1.38, 1.79], "species'_gain_of_bader_electrons_with_the_hole": 0.19, "correction_for_the_hole's_images_already_included_eV": 3.07}}, {"line": "C 1s", "atom": "C2", "which_is": "C in CH3, bonded to 3 H, and to Al of the surface", "atoms_like_it_with_itself": 1, "bond_lengths_ang": {"H": [1.1, 1.1, 1.1], "surface Al": [1.97]}, "height_over_the_clean_face's_outermost_heavy_atom_ang": 1.6, "binding_energy_eV": {"r²SCAN": 289.02, "HSE06": 289.08, "PBEsol": 289.07}, "shifts": [{"from": "free InMe3's C bonded to 3 H and In", "eV": {"r²SCAN": -0.33, "HSE06": -0.31, "PBEsol": -0.4}, "initial-state_part_in_r²SCAN_eV": 0.11, "final-state_part_in_r²SCAN_eV": -0.44}], "in_r²SCAN": {"bader_charge_without_and_with_the_hole_e": [-0.7, -1.34], "species'_gain_of_bader_electrons_with_the_hole": 0.16, "correction_for_the_hole's_images_already_included_eV": 3.04}}, {"line": "C 1s", "atom": "C3", "which_is": "C in C2H6In, bonded to 3 H and In", "atoms_like_it_with_itself": 2, "bond_lengths_ang": {"H": [1.09, 1.09, 1.09], "In": [2.14]}, "height_over_the_clean_face's_outermost_heavy_atom_ang": 1.8, "binding_energy_eV": {"r²SCAN": 289.37, "HSE06": 289.43, "PBEsol": 289.44}, "shifts": [{"from": "free InMe3's C bonded to 3 H and In", "eV": {"r²SCAN": 0.02, "HSE06": 0.04, "PBEsol": -0.03}, "initial-state_part_in_r²SCAN_eV": 0.85, "final-state_part_in_r²SCAN_eV": -0.83}], "in_r²SCAN": {"bader_charge_without_and_with_the_hole_e": [-0.36, -1.2], "species'_gain_of_bader_electrons_with_the_hole": 0.12, "correction_for_the_hole's_images_already_included_eV": 3.1}}, {"line": "O 1s", "atom": "O4", "which_is": "surface O bonded to 2 Al, and to In of the species", "atoms_like_it_with_itself": 1, "bond_lengths_ang": {"Al": [1.76, 1.81], "species In": [2.26]}, "height_over_the_clean_face's_outermost_heavy_atom_ang": 0.1, "binding_energy_eV": {"r²SCAN": 535.99, "HSE06": 535.96, "PBEsol": 536.07}, "shifts": [{"from": "the substrate's own line", "eV": {"r²SCAN": -0.88, "HSE06": -0.87, "PBEsol": -0.82}, "initial-state_part_in_r²SCAN_eV": -0.62, "final-state_part_in_r²SCAN_eV": -0.26}], "in_r²SCAN": {"bader_charge_without_and_with_the_hole_e": [-1.57, -0.91], "correction_for_the_hole's_images_already_included_eV": 2.89}}, {"line": "O 1s", "atom": "O5", "which_is": "surface O bonded to 2 Al, and to In of the species", "atoms_like_it_with_itself": 1, "bond_lengths_ang": {"Al": [1.7, 1.87], "species In": [2.22]}, "height_over_the_clean_face's_outermost_heavy_atom_ang": -0.2, "binding_energy_eV": {"r²SCAN": 536.46, "HSE06": 536.43, "PBEsol": 536.53}, "shifts": [{"from": "the substrate's own line", "eV": {"r²SCAN": -0.41, "HSE06": -0.4, "PBEsol": -0.36}, "initial-state_part_in_r²SCAN_eV": -0.16, "final-state_part_in_r²SCAN_eV": -0.25}], "in_r²SCAN": {"bader_charge_without_and_with_the_hole_e": [-1.58, -0.91], "correction_for_the_hole's_images_already_included_eV": 2.83}}, {"line": "Al 2p3/2", "atom": "Al6", "which_is": "surface Al bonded to 3 O, and to C of the species", "atoms_like_it_with_itself": 1, "bond_lengths_ang": {"O": [1.76, 1.77, 1.83], "species C": [1.97]}, "height_over_the_clean_face's_outermost_heavy_atom_ang": -0.1, "binding_energy_eV": {"r²SCAN": 79.08, "HSE06": 79.04, "PBEsol": 78.92}, "shifts": [{"from": "the substrate's own line", "eV": {"r²SCAN": -0.94, "HSE06": -0.93, "PBEsol": -0.85}, "initial-state_part_in_r²SCAN_eV": -1.03, "final-state_part_in_r²SCAN_eV": 0.09}], "in_r²SCAN": {"bader_charge_without_and_with_the_hole_e": [2.42, 2.76], "correction_for_the_hole's_images_already_included_eV": 2.87}}, {"line": "Al 2p3/2", "atom": "Al7", "which_is": "surface Al bonded to 4 O", "atoms_like_it_with_itself": 1, "bond_lengths_ang": {"O": [1.74, 1.77, 1.78, 1.79]}, "height_over_the_clean_face's_outermost_heavy_atom_ang": -2.4, "binding_energy_eV": {"r²SCAN": 80.33, "HSE06": 80.31, "PBEsol": 80.07}, "shifts": [{"from": "the substrate's own line", "eV": {"r²SCAN": 0.32, "HSE06": 0.34, "PBEsol": 0.3}, "initial-state_part_in_r²SCAN_eV": 0.28, "final-state_part_in_r²SCAN_eV": 0.04}], "in_r²SCAN": {"bader_charge_without_and_with_the_hole_e": [2.48, 2.93], "correction_for_the_hole's_images_already_included_eV": 2.64}}, {"line": "Al 2p3/2", "atom": "Al8", "which_is": "surface Al bonded to 5 O", "atoms_like_it_with_itself": 1, "bond_lengths_ang": {"O": [1.77, 1.81, 1.81, 2.03, 2.1]}, "height_over_the_clean_face's_outermost_heavy_atom_ang": -3.0, "binding_energy_eV": {"r²SCAN": 80.03, "HSE06": 80.01, "PBEsol": 79.78}, "shifts": [{"from": "the substrate's own line", "eV": {"r²SCAN": 0.02, "HSE06": 0.04, "PBEsol": 0.01}, "initial-state_part_in_r²SCAN_eV": 0.01, "final-state_part_in_r²SCAN_eV": 0.01}], "in_r²SCAN": {"bader_charge_without_and_with_the_hole_e": [2.5, 2.92], "correction_for_the_hole's_images_already_included_eV": 2.6}}, {"line": "Al 2p3/2", "atom": "Al9", "which_is": "surface Al bonded to 5 O", "atoms_like_it_with_itself": 1, "bond_lengths_ang": {"O": [1.77, 1.79, 1.84, 1.85, 2.16]}, "height_over_the_clean_face's_outermost_heavy_atom_ang": -2.5, "binding_energy_eV": {"r²SCAN": 80.54, "HSE06": 80.51, "PBEsol": 80.27}, "shifts": [{"from": "the substrate's own line", "eV": {"r²SCAN": 0.53, "HSE06": 0.55, "PBEsol": 0.5}, "initial-state_part_in_r²SCAN_eV": 0.41, "final-state_part_in_r²SCAN_eV": 0.12}], "in_r²SCAN": {"bader_charge_without_and_with_the_hole_e": [2.5, 2.94], "correction_for_the_hole's_images_already_included_eV": 2.62}}], "agreement_of_the_functionals": {"shifts_whose_sign_they_agree_on": 6, "shifts_whose_sign_they_disagree_on": 0, "other_shifts_within_0.1_eV_of_zero_in_one_or_more": 3, "their_mean_span": "0.07 eV, or 17% of the shifts' mean size"}, "clean_face's_top_atoms'_binding_energies_in_r²SCAN_eV": ["O bonded to 3 Al, 0.7 Å deep: 536.45", "O bonded to 3 Al, 1.3 Å deep: 537.56", "Al bonded to 4 O, 1.8 Å deep: 80.06", "O bonded to 2 Al, 1.2 Å deep: 535.84", "O bonded to 2 Al, 0.9 Å deep: 536.95", "Al bonded to 5 O, 0.9 Å deep: 79.80", "Al bonded to 5 O, 2.2 Å deep: 80.39", "Al bonded to 3 O, 0.5 Å deep: 79.98"], "structure": {"about": "In Å, with z along the outward normal. The atoms with lines are numbered, and the rest of the species and the slab's nearest atoms follow.", "cell_ang": [[10.363, 0.0, 0.0], [-0.074, 10.699, 0.0], [0.0, 0.0, 24.0]], "atoms": ["In1 0.00 0.00 0.00", "C2 2.54 2.23 -0.13", "C3 1.84 -1.09 0.15", "O4 -0.13 1.62 -1.57", "O5 -0.76 -0.87 -1.89", "Al6 1.54 2.12 -1.84", "Al7 1.16 -0.07 -4.09", "Al8 1.34 -6.64 -4.65", "Al9 1.80 -3.44 -4.15", "C -1.78 0.55 1.06", "H -1.78 1.63 1.22", "H -1.88 0.05 2.02", "H -2.64 0.29 0.44", "H 1.95 2.05 0.77", "H 2.96 3.23 -0.01", "H 3.38 1.52 -0.09", "H 2.45 -0.74 0.98", "H 1.60 -2.14 0.30", "H 2.41 -0.98 -0.78", "Al -0.29 -2.13 -2.94", "O 2.13 0.75 -2.90", "O 2.23 -5.16 -4.28", "O 1.31 -1.76 -3.59", "O 2.20 3.38 -2.90", "O 1.17 -0.19 -5.87", "O 0.78 -3.39 -5.62", "O -0.41 0.77 -4.21", "O 1.52 -8.31 -5.33", "O -0.34 -6.53 -4.00", "Al -1.31 0.75 -2.63", "O 3.60 -3.26 -4.50", "O 1.05 -5.93 -6.53", "O 0.06 -3.84 -2.94", "O -2.99 -0.14 -2.88", "Al -0.05 1.21 -6.01", "O 3.95 -6.97 -4.95", "O -2.46 2.24 -2.93", "O -1.48 -2.05 -4.33", "Al 3.28 -8.38 -5.76", "Al 3.81 0.58 -3.33", "Al 3.92 -5.08 -5.11", "O 4.38 -0.93 -2.85", "O 3.89 -9.92 -5.12"]}, "run_times": ["the ground state of a slab in VASP, in PBEsol and then r²SCAN and then HSE06, with its answer to a field (112 atoms): 712 s on 16 vCPUs (Intel Xeon).", "a core hole of a slab in VASP, in PBEsol and then r²SCAN and then HSE06, 9 runs (112 atoms): 317 to 563 s each on 16 vCPUs (AMD EPYC, Intel Xeon)."]}